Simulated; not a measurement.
{"formula": "Co2PdGa3", "space_group": "P4/mmm", "property": "optical response and colour of a metal", "method": {"name": "r²SCAN", "program": "dft", "known_error": "In our tests on 21 metals, its reflectance near 633 nm missed the measured one by 4 percentage points in the median, but by 19 to 28 in copper, TiN and AuAl₂, and in an earlier test by 38 in VN."}, "notes": ["The spectrum is that of independent particles, without local fields or spin–orbit coupling. The free electrons' damping isn't calculated, but taken as 0.1 eV. The transitions between bands are smeared by 0.1 eV, and their lifetimes, which would smooth peaks and dips, are left out.", "A reflectance is a flat surface's at normal incidence, and the colour is that of its mirror reflection in daylight. They and ε are means over polarisations. The film is free-standing and has that mean ε, and the sunlight is AM1.5G. The sphere is far smaller than the wavelength, and a value for a range is a mean over photon energy.", "These are the figures of the magnetic order that is given, and can change much with that order. The plasma energy and colour can be far off if the moments are false.", "The lowest plasmon is taken as the first energy at which ε₁ rises through zero with an ε₂ under 2, or under 5 if that zero is sharp. The strongest peak of energy loss can lie far higher. Over 8 eV ε₁ often grazes zero, so the plasmon can be many eV wide, and another zero could have counted. Its energy hasn't been tested against measurement.", "The remaining notes are on the crystal's structure and ground state.", "r²SCAN puts the magnetic metals Cr, Fe and Co too low in energy beside many of their compounds, so one that has been made can seem unstable, most of all where that element is among its competing phases.", "r²SCAN can give a metal moments that are too large, or that the real one lacks, and can choose the wrong order."], "structure": {"cell": {"a": 2.929, "c": 8.836}, "sites": [["Co", "2g", 0, 0, 0.3395], ["Pd", "1a", 0, 0, 0], ["Ga", "1d", 0.5, 0.5, 0.5], ["Ga", "2h", 0.5, 0.5, 0.1887]], "relaxed_in": "r²SCAN", "starting_structure": "a calculated one from the Alexandria database"}, "values": {"unscreened_plasma_energy_of_free_electrons_eV": 5.9, "least_unscreened_plasma_energy_over_polarisations_eV": 4.91, "polarisation_of_plasmon_and_onset": "across c", "lowest_plasmon_eV": 18.38, "interband_onset_eV": null, "reflectance_percent": {"450 nm": 42, "550 nm": 41, "633 nm": 42, "650 nm": 42}, "permittivity_at_633_nm": {"ε1": 2.0, "ε2": 12}, "interband_ε2": {"0.5 eV": 37, "0.75 eV": 18, "1 eV": 9.8, "1.25 eV": 7.4, "1.5 eV": 8.1, "2 eV": 11, "3 eV": 11, "5 eV": 10}, "colour_CIELAB": {"L*": 70, "a*": 2, "b*": 0, "C*": 2}, "sunlight_absorbed_by_an_opaque_piece_percent": 44, "daylight_through_a_10_nm_film_percent": 37, "width_of_hyperbolic_range_eV": 0.0, "absorption_of_a_small_sphere_in_water_um2_per_um3": {"400 to 700 nm": 18, "700 to 1350 nm": 10}, "mean_interband_ε2_from_800_to_2500_nm": 14}, "ground_state": {"method": "r²SCAN", "program": "dft", "energy_above_hull_meV_per_atom": 41, "magnetic_order": "ferromagnetic"}, "notes_on_the_results": {"notes": ["The free electrons' plasma energy is 5.90 eV (6.3 across c and 4.9 along c). The plasmon is given for light polarised across c, where the crystal conducts best. That polarisation's ε₁ first rises through zero at 1.70 eV, but with an ε₂ of 9.1 that is too damped to count as a plasmon. The lowest zero that is sharp, or has little loss, is the plasmon at 18.38 eV.", "Up to 8 eV, the mean ε₂ of the transitions between bands has local peaks of 12 at 2.8 eV and 13 at 6.2 eV. For light polarised across c, the ε₂ of the transitions between bands is already over 1 at 0.3 eV, the lowest energy that is looked at, so no onset is given. A clear window, in which it stays under 1 just above the plasmon, is looked for only where the plasmon lies under 5 eV.", "At 633 nm, depending on the polarisation, it reflects 41% across c and 44% along c, a contrast of 3 points.", "Between 0.5 and 5 eV, a small sphere of it in water absorbs with its most prominent peak at 1.56 eV, where its cross-section for each volume is 19 μm² per μm³ and ε is −3.2 + 8.0i for the polarisation that absorbs most. By 5 eV that cross-section has risen further, to 33. The sphere's plasmon needs ε₁ near −3.5 and a small ε₂.", "From 6.22 eV to 6.46 eV, ε₁ is negative for one polarisation and positive for another, and that is the widest of several such stretches. But to count as hyperbolic it has to be larger in size than ε₂ in both, and no such range is 0.05 eV wide. Within that stretch it comes nearest at 6.31 eV, where ε is −1.3 + 13i across c and 1.1 + 12i along c."]}, "run_times": {"this_property": ["r²SCAN single point with independent-particle optics (6 atoms, 1,152 k-points, 88 bands, k·p interpolation between the k-points, spin-polarised): 2.3 min on 4 vCPUs (AMD EPYC)."]}}